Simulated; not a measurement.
{"formula": "ZrTi2Se6", "space_group": "C2/m", "property": "Bader charges", "method": {"name": "r²SCAN+rVV10, with Bader's analysis of the density", "program": "our DFT code", "known_error": "In our tests on over 100 crystals, our DFT code's and VASP's mean charges of an element differed by 0.01 e in the median, and by about 0.3 e at most, in perchlorates, where our DFT code's match a calculation with all the electrons."}, "notes": ["Sites are numbered by element in the order of the structure's list, and are given only where an element's atoms differ by 0.05 e or more.", "A Bader charge is not an oxidation state: in a salt it's usually smaller, and in an alloy it also counts how the atoms share the space.", "Our own script averages the atoms' charges, and gives any maximum of the density on a bond between two like atoms of a non-metal or metalloid to those atoms.", "Electrons between the atoms, as in an electride, count as an atom's unless the density has a maximum there."], "caution": "The crystal's structure or ground state is in some doubt; see the notes after the results.", "values": {"mean_charges_e": {"Zr": 2.0, "Ti": 1.73, "Se": -0.91}, "charges_of_unlike_sites_e": {"Se1": -0.92, "Se2": -0.86, "Se3": -0.95}, "mean_basin_volumes_Å3": {"Zr": 13.0, "Ti": 9.6, "Se": 30.6}}, "structure": {"cell": {"a": 16.308, "b": 3.635, "c": 7.598, "beta": 106.52}, "sites": [["Zr", "2a", 0, 0, 0], ["Ti", "4i", 0.3304, 0, 0.6641], ["Se", "4i", 0.1712, 0, 0.0975], ["Se", "4i", 0.1686, 0, 0.5739], ["Se", "4i", 0.4953, 0, 0.7409]], "relaxed_in": "r²SCAN+rVV10", "starting_structure": "a calculated one from the Alexandria database"}, "ground_state": {"method": "r²SCAN+rVV10", "program": "our DFT code", "energy_above_hull_meV_per_atom": 26, "magnetic_order": "none"}, "repeats": [{"of": "Bader's analysis", "report": ["The program critic2 divided VASP's r²SCAN+rVV10 density of our DFT code's structure among the atoms by Bader's method.", "Bader charges, in e, as each element's mean: Zr +1.97, Ti +1.70 and Se −0.90.", "Where an element's atoms differ, their charges by site are: Se1 −0.90, Se2 −0.85 and Se3 −0.94."]}], "notes_on_the_results": {"notes": ["The remaining notes are on the crystal's structure and ground state.", "The ground state's bands, in r²SCAN+rVV10, touch or overlap only slightly, and that functional can close a real gap."]}, "run_times": {"this_property": ["Our DFT code, r²SCAN+rVV10 single point with Bader charges (9 atoms, 450 k-points): 18 s on 16 vCPUs (AMD EPYC)."]}}